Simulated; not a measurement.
{"formula": "Ca2TeO5", "space_group": "C2/c", "property": "Bader charges", "method": {"name": "r²SCAN, with Bader's analysis of the density", "program": "our DFT code", "known_error": "In our tests on over 100 crystals, our DFT code's and VASP's mean charges of an element differed by 0.01 e in the median, and by about 0.3 e at most, in perchlorates, where our DFT code's match a calculation with all the electrons."}, "notes": ["A Bader charge is not an oxidation state: in a salt it's usually smaller, and in an alloy it also counts how the atoms share the space.", "Our own script averages the atoms' charges, and gives any maximum of the density on a bond between two like atoms of a non-metal or metalloid to those atoms.", "The values leave out spin–orbit coupling.", "The remaining notes are on the crystal's structure and ground state.", "The gap in r²SCAN is typically 20 to 30% too narrow, by our tests."], "values": {"mean_charges_e": {"Ca": 1.62, "Te": 3.44, "O": -1.33}, "mean_basin_volumes_Å3": {"Ca": 12.3, "Te": 8.6, "O": 14.6}}, "structure": {"cell": {"a": 11.067, "b": 5.427, "c": 7.504, "beta": 109.69}, "sites": [["Ca", "8f", 0.173, 0.4729, 0.3352], ["Te", "4a", 0, 0, 0], ["O", "4e", 0, 0.1249, 0.25], ["O", "8f", 0.1311, 0.2331, 0.0279], ["O", "8f", 0.1338, 0.2392, 0.6007]], "relaxed_in": "r²SCAN", "starting_structure": "a calculated one from the Alexandria database"}, "ground_state": {"method": "r²SCAN", "program": "our DFT code", "energy_above_hull_meV_per_atom": 8, "magnetic_order": "none"}, "notes_on_the_results": {"notes": ["The remaining notes are on the crystal's structure and ground state.", "Another structure of this formula, one built by analogy with a form of Ca₂UO₅, in space group P2_1/c, lies 6 meV per atom below the crystal."]}, "run_times": {"this_property": ["Our DFT code, r²SCAN single point with Bader charges (16 atoms, 200 k-points): 9 s on 16 vCPUs (AMD EPYC)."]}}